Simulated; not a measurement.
{"material": "amorphous Si₆₄B₃₆ oxynitride with 56% N", "family": "silicate glasses and oxynitrides", "design": {"base": "Si", "second": "B", "second_percent": 36, "third": null, "third_percent": 0, "fourth": null, "fourth_percent": 0, "nitrogen": 56}, "nominal_atomic_percent": {"B": 14.86, "N": 32.88, "O": 25.83, "Si": 26.43}, "method": "One cell of this glass, which learned potentials quenched from the melt and DFT then relaxed. One cell's values scatter about the glass's. Springs kept the hot anions from pairing. So fast a quench leaves more disorder than a real glass has, and the composition may really crystallise or unmix. VASP then calculated the cells in r²SCAN+rVV10 at one k-point, without spin. A cell counts as relaxed if no force is over 0.15 eV/Å. A learned potential proposes how the ions follow a strain or a field, and directions in which it slides are pinned. That can leave one cell's modulus a fifth too high. The moduli are Voigt's averages, an upper bound. Neighbours are counted within 1.32 times the cation's usual distance to its three nearest anions, and their means are over the cations. The mean bond length averages each kind of bond's median. The formation energy is from the elements' crystals and molecules, whose runs had their own cutoff and k-meshes, with no correction. The electrons' responses are plain r²SCAN's. The spectrum is of independent electrons on a finer mesh, with the empty bands raised by HSE06's shift. Tauc's line is fitted where α is 30,000 to 200,000 per cm, and no gap is given where it ends well below the cells' lowest transitions. The index is at 633 nm, from ε∞ in a finite field, with that spectrum's dispersion.", "check_against_measurements": {"summary": "Against measurements on dense films and bulk glasses of oxides and oxynitrides, this method's mean error, and its root-mean-square error in a change, were: density 1% low and 5% (45 cases); Young's modulus 18% low and 21% (29 cases); index 1% high and 3% (34 cases); dielectric constant κ 3% low and 37% (76 cases); Tauc gap 13% low and 23% (31 cases, and 1 with no value). Over amorphous materials of all sorts, they were 1% high and 2% for 50 bond lengths, and 1% high and 13% for 53 coordination numbers. No formation energy or thermal conductivity was compared.", "properties": {"density": {"bar": "met", "least_change_taken_as_resolved": "12%"}, "Young's modulus": {"bar": "missed, with an error in a change of 21% (23% among films), against a bar of 11% and 64% for predicting no change", "least_change_taken_as_resolved": "26%"}, "refractive index": {"bar": "missed, with an error in a change of 4.1% among films, against a bar of 3.5% and 19% for predicting no change", "least_change_taken_as_resolved": "7%"}, "dielectric constant κ": {"bar": "missed, with an error in a change of 37% (45% among films), against a bar of 15% and 90% for predicting no change", "least_change_taken_as_resolved": "57%"}, "Tauc gap": {"bar": "missed, with an error in a change of 23%, against a bar of 9% and 39% for predicting no change", "least_change_taken_as_resolved": "26%"}, "mean bond length": {"bar": "missed, with an error in a change of 2.7% among films, against a bar of 2% and 22% for predicting no change", "least_change_taken_as_resolved": "4%"}, "mean coordination number": {"bar": "missed, with an error in a change of 13% (15% among films), against a bar of 10% and 69% for predicting no change", "least_change_taken_as_resolved": "17%"}}}, "caution": "Some of these results are doubtful; see the notes after them.", "atoms_in_the_cell": {"B": 16, "N": 34, "O": 27, "Si": 27}, "density_g_per_cm3": 2.397, "youngs_modulus_gpa": 120.724, "mean_coordination": 3.605, "mean_bond_length_angstrom": 1.61, "formation_energy_ev_per_atom": -1.732, "static_dielectric_constant": 5.155, "refractive_index": 1.728, "tauc_gap_ev": 4.777, "bulk_modulus_gpa": 79.162, "shear_modulus_gpa": 48.451, "electronic_dielectric_constant": 2.92, "hse06_gap_between_levels_at_gamma_ev": 4.256, "failures": [], "structure_from_the_learned_potential": {"cubic_cell_side_angstrom": 10.85, "positions_angstrom": {"B": [[2.117, 6.674, 4.975], [1.703, 3.728, 2.506], [7.401, 7.924, 5.072], [8.855, 6.188, 2.125], [7.79, 5.506, 5.39], [1.694, 1.998, 4.612], [8.768, 9.539, 6.776], [9.972, 3.914, 2.831], [4.335, 4.749, 6.261], [9.64, 10.155, 8.946], [10.369, 10.056, 2.555], [4.455, 3.54, 8.264], [7.035, 6.456, 3.242], [8.825, 4.213, 10.194], [9.633, 9.36, 4.956], [5.123, 5.476, 2.204]], "N": [[1.032, 1.551, 7.678], [3.914, 6.178, 1.814], [0.497, 10.094, 1.435], [2.138, 2.988, 3.675], [10.366, 9.14, 3.678], [0.471, 4.385, 2.303], [9.918, 10.23, 6.117], [5.726, 5.932, 3.438], [7.624, 4.542, 6.219], [7.223, 2.161, 2.279], [9.313, 0.11, 2.101], [5.819, 4.503, 1.355], [6.331, 9.018, 0.098], [10.012, 4.865, 10.671], [7.814, 6.591, 4.533], [0.164, 10.328, 8.556], [10.201, 6.782, 2.011], [4.754, 8.767, 2.54], [8.517, 9.572, 8.191], [3.377, 7.095, 4.369], [0.828, 4.473, 8.138], [3.657, 4.486, 7.537], [9.118, 10.411, 10.274], [1.89, 8.095, 2.266], [1.488, 6.009, 0.223], [8.882, 4.411, 8.733], [5.56, 3.695, 9.256], [5.981, 8.217, 4.966], [2.885, 1.507, 5.305], [8.394, 8.815, 5.55], [7.577, 6.945, 1.985], [9.729, 2.871, 6.69], [4.555, 2.202, 7.756], [8.7, 4.752, 2.31]], "O": [[3.86, 5.087, 10.322], [4.792, 2.13, 3.345], [7.451, 2.25, 7.91], [3.389, 9.631, 0.55], [4.327, 3.935, 5.172], [1.71, 10.143, 6.16], [2.403, 6.715, 8.609], [0.304, 1.255, 10.552], [7.851, 3.559, 0.019], [6.255, 10.783, 3.68], [5.272, 0.391, 1.361], [8.724, 1.515, 4.446], [8.322, 7.774, 10.32], [3.954, 10.545, 7.317], [1.415, 8.581, 10.33], [2.067, 5.946, 6.132], [9.961, 3.898, 4.285], [0.425, 1.619, 4.947], [4.996, 5.945, 6.182], [0.897, 6.907, 4.402], [3.975, 10.001, 4.773], [2.672, 3.874, 1.513], [10.746, 6.83, 8.98], [2.754, 0.665, 9.477], [6.255, 6.262, 10.357], [9.818, 2.574, 2.288], [5.572, 0.692, 9.356]], "Si": [[1.138, 0.755, 9.24], [3.175, 10.793, 5.901], [8.723, 1.518, 2.803], [5.872, 1.175, 2.644], [6.045, 2.149, 8.683], [10.351, 5.259, 9.032], [2.921, 5.282, 0.747], [7.845, 9.29, 9.9], [3.702, 2.687, 4.358], [9.871, 2.497, 5.03], [2.273, 5.421, 7.641], [0.369, 7.708, 3.087], [3.454, 7.582, 2.711], [8.29, 3.57, 7.373], [10.189, 0.186, 0.578], [5.303, 9.493, 4.017], [7.396, 3.77, 1.614], [7.021, 7.405, 0.392], [1.326, 7.102, 9.754], [5.005, 6.763, 4.793], [1.852, 9.168, 0.942], [4.97, 9.665, 1.046], [4.095, 0.752, 8.525], [0.31, 3.009, 7.509], [0.106, 5.491, 1.099], [5.462, 4.847, 10.511], [0.437, 10.784, 6.912]]}}, "structure_relaxed_by_dft": {"cubic_cell_side_angstrom": 10.842, "positions_angstrom": {"B": [[2.12, 6.67, 4.97], [1.699, 3.733, 2.504], [7.406, 7.896, 5.071], [8.851, 6.193, 2.134], [7.784, 5.462, 5.394], [1.69, 2.008, 4.618], [8.752, 9.532, 6.771], [9.962, 3.922, 2.841], [4.335, 4.739, 6.263], [9.629, 10.156, 8.935], [10.375, 10.058, 2.556], [4.449, 3.535, 8.275], [7.016, 6.413, 3.251], [8.827, 4.207, 10.188], [9.63, 9.364, 4.956], [5.1, 5.463, 2.21]], "N": [[1.038, 1.553, 7.659], [3.901, 6.18, 1.805], [0.516, 10.108, 1.429], [2.141, 3.009, 3.683], [10.369, 9.15, 3.682], [0.468, 4.39, 2.307], [9.898, 10.242, 6.114], [5.708, 5.896, 3.444], [7.561, 4.496, 6.218], [7.218, 2.156, 2.272], [9.309, 0.109, 2.098], [5.805, 4.49, 1.359], [6.325, 9.004, 0.098], [10.008, 4.87, 10.661], [7.803, 6.553, 4.545], [0.158, 10.326, 8.544], [10.192, 6.788, 2.015], [4.746, 8.765, 2.531], [8.492, 9.575, 8.192], [3.375, 7.099, 4.366], [0.832, 4.485, 8.127], [3.659, 4.482, 7.546], [9.108, 10.43, 10.264], [1.88, 8.094, 2.258], [1.483, 6.02, 0.203], [8.888, 4.393, 8.72], [5.564, 3.682, 9.264], [5.996, 8.201, 4.937], [2.889, 1.497, 5.29], [8.394, 8.789, 5.55], [7.56, 6.938, 2.006], [9.712, 2.849, 6.692], [4.554, 2.194, 7.76], [8.692, 4.757, 2.318]], "O": [[3.872, 5.092, 10.306], [4.783, 2.13, 3.322], [7.454, 2.23, 7.935], [3.393, 9.608, 0.531], [4.343, 3.913, 5.182], [1.699, 10.137, 6.142], [2.392, 6.75, 8.588], [0.3, 1.277, 10.534], [7.848, 3.555, 0.024], [6.261, 10.774, 3.669], [5.264, 0.392, 1.35], [8.712, 1.505, 4.44], [8.347, 7.786, 10.348], [3.959, 10.519, 7.301], [1.396, 8.602, 10.304], [2.094, 5.931, 6.121], [9.945, 3.899, 4.297], [0.423, 1.619, 4.951], [4.995, 5.939, 6.184], [0.894, 6.91, 4.408], [3.977, 9.98, 4.763], [2.658, 3.876, 1.494], [10.715, 6.839, 8.966], [2.75, 0.666, 9.46], [6.278, 6.255, 10.354], [9.819, 2.573, 2.297], [5.573, 0.659, 9.342]], "Si": [[1.13, 0.76, 9.221], [3.17, 10.774, 5.886], [8.717, 1.514, 2.797], [5.869, 1.174, 2.634], [6.04, 2.135, 8.697], [10.348, 5.257, 9.024], [2.916, 5.288, 0.733], [7.841, 9.294, 9.904], [3.702, 2.683, 4.351], [9.854, 2.488, 5.036], [2.284, 5.433, 7.642], [0.366, 7.712, 3.089], [3.446, 7.581, 2.704], [8.28, 3.552, 7.368], [10.19, 0.2, 0.58], [5.309, 9.48, 4.006], [7.385, 3.77, 1.62], [7.03, 7.4, 0.413], [1.308, 7.12, 9.732], [5.002, 6.749, 4.789], [1.852, 9.164, 0.932], [4.968, 9.656, 1.039], [4.093, 0.74, 8.505], [0.314, 3.013, 7.495], [0.106, 5.496, 1.098], [5.476, 4.843, 10.508], [0.43, 10.791, 6.898]]}}, "notes_on_the_results": {"known_limit": "Over the 6 cells of amorphous Si₆₄B₃₆ oxynitride with 56% N, 14 of the 89 B atoms have only two neighbours. The learned potential's fast quench often leaves such atoms, so boron's coordination here, and the properties that depend on it, needn't be a real glass's."}, "run_times": ["melt and quench on the learned potential PET-MAD-S 1.6 (with VASP's single points, to correct its pressure), 6 runs (97 to 104 atoms): 4,883 to 8,718 s each on 4 vCPUs (AMD EPYC).", "r²SCAN+rVV10 relaxation in VASP, 6 runs (97 to 104 atoms): 247 to 741 s each on 16 vCPUs (AMD EPYC, Intel Xeon).", "r²SCAN response to a field in VASP, 4 runs (97 to 104 atoms): 384 to 1,427 s each on 16 vCPUs (AMD EPYC, Intel Xeon).", "r²SCAN response to a field in VASP (again, by damped steps, as the Born charges had missed their sum rule) (97 atoms): 2,060 s on 16 vCPUs (AMD EPYC).", "r²SCAN+rVV10 force constants in VASP, 4 runs (97 to 104 atoms): 430 to 726 s each on 16 vCPUs (AMD EPYC, Intel Xeon).", "r²SCAN+rVV10 elastic constants in VASP, 6 runs (97 to 104 atoms): 655 to 1,036 s each on 16 vCPUs (AMD EPYC, Intel Xeon).", "HSE06 levels in VASP, 4 runs (97 to 104 atoms): 109 to 193 s each on 16 vCPUs (AMD EPYC).", "r²SCAN optical spectrum in VASP, 4 runs (97 to 104 atoms): 377 to 784 s each on 16 vCPUs (AMD EPYC, Intel Xeon)."]}